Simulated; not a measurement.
{"formula": "LaCu3Fe4O12", "space_group": "Im-3", "property": "infrared spectrum", "method": {"name": "r²SCAN+U (U = 2.5 eV on Fe), from the harmonic vibrations at Γ and the Born charges, with those charges from Berry phases, and with the electronic permittivity in HSE06", "program": "dft", "known_error": "In our tests of r²SCAN on 200 measured infrared and Raman lines of 41 crystals, half of the frequencies were within 1.6% and nine in ten within 7%, soft ones worst, but no intensity was compared with a measurement; none of those tests was on a magnet."}, "notes": ["In our tests HSE06's electronic permittivity was 5% below the measured one in MnO, and 7 to 25% below PBEsol+U's in four oxides.", "By symmetry, the optical modes are 2Ag + 2Eg + 4Tg, seen in Raman spectra alone; 11Tu, seen in infrared spectra alone; and 2Au + 2Eu, seen in neither.", "Only a few kinds of bond are examined in naming a mode's motion, so it may also stretch others.", "The lines are at their harmonic, transverse frequencies. Stability away from Γ wasn't calculated. Intensities are areas, averaged over directions and for a mole of the formula as it's written. A relative one has the largest as 100, and is null where symmetry forbids the line. Only the main shares of the kinetic energy are given.", "The remaining notes are on the crystal's structure and ground state.", "The measured crystal that matches it was made under high pressure, and may be only metastable at normal pressure.", "In our tests on oxides, the gap in r²SCAN with a U missed measured ones by 0.5 eV on average, and was about as often too wide as too narrow.", "r²SCAN+U can choose the wrong magnetic order, or give one to a crystal that really has none."], "values": {"infrared_active_lines": 11, "strongest_line_cm-1": 473, "its_intensity_km_per_mol": 11227, "total_intensity_km_per_mol": 19358, "highest_polar_longitudinal_frequency_cm-1": 642, "lines": [{"frequency_cm-1": 120, "symmetry": "Tu", "relative_intensity": 2, "raman_active": false, "kinetic_energy": "La 61%, Fe 22%"}, {"frequency_cm-1": 152, "symmetry": "Tu", "relative_intensity": 0, "raman_active": false, "kinetic_energy": "Cu 58%, Fe 28%"}, {"frequency_cm-1": 159, "symmetry": "Eu", "relative_intensity": null, "raman_active": false, "kinetic_energy": "Fe 94%"}, {"frequency_cm-1": 181, "symmetry": "Tu", "relative_intensity": 0, "raman_active": false, "kinetic_energy": "Cu 63%, O 27%"}, {"frequency_cm-1": 215, "symmetry": "Au", "relative_intensity": null, "raman_active": false, "kinetic_energy": "Fe 90%"}, {"frequency_cm-1": 230, "symmetry": "Tu", "relative_intensity": 11, "raman_active": false, "kinetic_energy": "Fe 59%, Cu 34%"}, {"frequency_cm-1": 258, "symmetry": "Tg", "relative_intensity": null, "raman_active": true, "kinetic_energy": "O 100%"}, {"frequency_cm-1": 287, "symmetry": "Tu", "relative_intensity": 37, "raman_active": false, "kinetic_energy": "Fe 52%, O 37%"}, {"frequency_cm-1": 309, "symmetry": "Tu", "relative_intensity": 1, "raman_active": false, "kinetic_energy": "Fe 74%"}, {"frequency_cm-1": 345, "symmetry": "Tu", "relative_intensity": 0, "raman_active": false, "kinetic_energy": "O 62%, Cu 20%, Fe 18%"}, {"frequency_cm-1": 364, "symmetry": "Eg", "relative_intensity": null, "raman_active": true, "kinetic_energy": "O 100%"}, {"frequency_cm-1": 409, "symmetry": "Tu", "relative_intensity": 14, "raman_active": false, "kinetic_energy": "O 64%, Cu 27%"}, {"frequency_cm-1": 413, "symmetry": "Tg", "relative_intensity": null, "raman_active": true, "kinetic_energy": "O 100%"}, {"frequency_cm-1": 454, "symmetry": "Au", "relative_intensity": null, "raman_active": false, "kinetic_energy": "O 90%"}, {"frequency_cm-1": 468, "symmetry": "Ag", "relative_intensity": null, "raman_active": true, "kinetic_energy": "O 100%"}, {"frequency_cm-1": 473, "symmetry": "Tg", "relative_intensity": null, "raman_active": true, "kinetic_energy": "O 100%", "motion": "stretches Cu–O"}, {"frequency_cm-1": 473, "symmetry": "Tu", "relative_intensity": 100, "raman_active": false, "kinetic_energy": "O 85%"}, {"frequency_cm-1": 489, "symmetry": "Eu", "relative_intensity": null, "raman_active": false, "kinetic_energy": "O 94%"}, {"frequency_cm-1": 555, "symmetry": "Ag", "relative_intensity": null, "raman_active": true, "kinetic_energy": "O 100%", "motion": "stretches Cu–O"}, {"frequency_cm-1": 575, "symmetry": "Tg", "relative_intensity": null, "raman_active": true, "kinetic_energy": "O 100%"}, {"frequency_cm-1": 576, "symmetry": "Tu", "relative_intensity": 1, "raman_active": false, "kinetic_energy": "O 77%, Cu 22%", "motion": "stretches Cu–O"}, {"frequency_cm-1": 587, "symmetry": "Eg", "relative_intensity": null, "raman_active": true, "kinetic_energy": "O 100%", "motion": "stretches Cu–O"}, {"frequency_cm-1": 589, "symmetry": "Tu", "relative_intensity": 4, "raman_active": false, "kinetic_energy": "O 85%", "motion": "stretches Cu–O"}]}, "structure": {"cell": {"a": 7.425}, "sites": [["La", "2a", 0, 0, 0], ["Cu", "6b", 0, 0.5, 0.5], ["Fe", "8c", 0.25, 0.25, 0.25], ["O", "24g", 0, 0.1673, 0.313]], "relaxed_in": "r²SCAN+U (U = 2.5 eV on Fe)", "starting_structure": "a measured one from the Crystallography Open Database"}, "ground_state": {"method": "r²SCAN+U", "program": "dft", "energy_above_hull_meV_per_atom": 0, "magnetic_order": "antiferromagnetic"}, "notes_on_the_results": {"notes": ["The Born charges, as means over directions and each element's atoms, are 4.40 for La, 2.04 for Cu, 4.52 for Fe and −2.38 for O. A line's dipole needn't follow from the mean Born charges, since their principal values run from 1.27 to 3.27 for Cu and from −3.05 to −1.27 for O. A flat surface's strongest phonon polariton, at which the permittivity is −1, lies at 627 cm⁻¹."]}, "run_times": {"this_property": ["r²SCAN+U finite-difference Γ-point phonons with their ground state (40 atoms, 54 k-points, spin-polarised): 20 min on 16 vCPUs (AMD EPYC).", "r²SCAN+U single point with Berry-phase polarisation, 9 runs (40 atoms, 5×5×5 k-mesh, spin-polarised): 2.7 to 9.8 min each on 16 vCPUs (AMD EPYC), summing to 67 min.", "HSE06 single point (40 atoms, 3×3×3 k-mesh, spin-polarised): 71 s on 16 vCPUs (AMD EPYC).", "HSE06 DFPT permittivity and Born charges with their ground state (40 atoms, 3×3×3 k-mesh, spin-polarised): 28 min on 32 vCPUs (AMD EPYC).", "Together these used 39 vCPU-hours."]}}